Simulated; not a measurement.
{"formula": "Ni2Ge", "space_group": "Pnma", "property": "relaxed structure and formation energy", "method": {"name": "r²SCAN", "program": "dft", "known_error": "On alloys and other crystals with few anions or none in our tests, it missed measured formation enthalpies by 0.05 eV per atom and volumes by 1.5% on average."}, "notes": ["A learned potential took the relaxation's first steps, and DFT finished it. No distortion of lower symmetry was looked for, except any that an order of spins or orbitals brings, so the crystal may be unstable against one.", "The hull is built from a list of measured and predicted phases of these elements, in the same method. Most of those were relaxed by a learned potential and then loosely by DFT, which in a few left the potential's cell as it was.", "In our tests the cohesive energies of 22 transition metals missed by 0.4 eV per atom on average, and a compound carries its elements' errors in proportion.", "The states at the Fermi level are averaged over about 0.1 eV.", "A label such as Ni1 counts that element's sites, in the structure's order.", "The formation energy is relative to ferromagnetic fcc Ni and diamond Ge."], "values": {"formation_energy_eV_per_atom": -0.258, "energy_above_hull_meV_per_atom": 3, "cohesive_energy_eV_per_atom": 4.65, "band_gap_eV": 0.0, "states_at_fermi_level_per_eV_per_atom": 0.51, "unenhanced_sommerfeld_coefficient_mJ_per_K2_per_mol_of_atoms": 1.2, "density_g_per_cm3": 9.1, "volume_Å3_per_atom": 11.56, "magnetic_order": "none", "dimensions_of_bonding": 3, "is_polar": false, "nearest_neighbours_Å": {"Ni–Ge": 2.35}, "neighbours": {"Ni1": "5 Ge (2 at 2.40, 1 at 2.46 and 2 at 2.61 Å) and 8 Ni at 2.61 to 2.75 Å", "Ni2": "5 Ge (3 at 2.35, 1 at 2.37 and 1 at 2.78 Å) and 8 Ni at 2.61 to 2.75 Å", "Ge": "10 Ni at 2.35 to 2.78 Å"}, "shortest_distances_of_other_pairs_Å": {"Ge–Ge": 3.22}, "lowest_mixture_of_other_formulas": [{"formula": "Ni5Ge3", "space_group": "C2/c", "share_of_atoms": 0.667, "formation_energy_eV_per_atom": -0.27, "structure_is_from": "the Materials Project"}, {"formula": "Ni3Ge", "space_group": "Pm-3m", "share_of_atoms": 0.333, "formation_energy_eV_per_atom": -0.244, "structure_is_from": "the Materials Project"}], "energy_above_that_mixture_meV_per_atom": 3}, "measured": ["Measured: formation enthalpy -110.1 kJ/mol, or -0.3804 eV/atom.", "Measured: formation enthalpy -110.1 kJ/mol.", "Measured: formation enthalpy -26.3 kcal/mol, or -0.38 eV/atom (298 K)."], "structure": {"cell": {"a": 5.092, "b": 3.789, "c": 7.189}, "sites": [["Ni", "4c", 0.0438, 0.25, 0.2073], ["Ni", "4c", 0.1712, 0.25, 0.5606], ["Ge", "4c", 0.2123, 0.25, 0.8867]], "relaxed_in": "r²SCAN", "before_relaxation": {"source": "a calculated one from the Materials Project", "space_group": "Pnma", "cell": {"a": 5.096, "b": 3.788, "c": 7.179}, "sites": [["Ni", "4c", 0.0445, 0.25, 0.2066], ["Ni", "4c", 0.171, 0.25, 0.5595], ["Ge", "4c", 0.2126, 0.25, 0.886]]}}, "notes_on_the_results": {"notes": ["Another structure of this formula, one from OQMD in space group P-62m, lies 3 meV per atom above the crystal, which counts as a tie, and has nearly the same volume.", "The relaxed crystal is itself among the listed phases, one from the Materials Project, and the Materials Project or the COD lists a sample in its space group.", "No lower state came from starting with parallel spins."]}, "run_times": {"relaxation_and_ground_state": ["r²SCAN single point, 5 runs (12 atoms): from 19 s (240 k-points, light settings) to 2.2 min (240 k-points, spin-polarised, light settings) on 4 vCPUs, summing to 5.7 min.", "r²SCAN relaxation (12 atoms, 280 k-points, 6 steps): 56 s on 16 vCPUs (AMD EPYC).", "r²SCAN single point with band energies (12 atoms, 320 k-points, bands at 290 k-points): 25 s on 16 vCPUs (AMD EPYC).", "Together these used 44 vCPU-minutes."]}}